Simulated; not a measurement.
{"material": "amorphous SiO₂/largely crystalline HfO₂ with an oxide layer of 75% Nb and 25% Ge", "family": "dipole layers between amorphous silica and largely crystalline hafnia", "design": {"dopant": "Ge", "codopant": "Nb", "share": 75}, "added_cations_1e14_per_cm2": {"Ge": 1.81, "Nb": 5.44}, "method": "Learned potentials made this structure. NEP89 quenched the two films, and PET-MAD relaxed them, and then, with every mass set to 25 u, melted the middle of the stack at 5000 K, held it at 3200 K for 4.5 ps, cooled it to 1400 K in 9 ps and then to 100 K, and relaxed it. r²SCAN at 500 eV (PAW, Γ point, dipole correction) then relaxed it for up to 12 steps, towards 0.12 eV/Å. Atoms tagged 0 stayed where the potentials put them, and those tagged 2 moved as one body. The undoped stacks' and crystalline oxides' values were calculated beforehand in the DFT code, with the same PAW files. A threshold shift is the vacuum step of a blank, which is the same stack with a layer of HfO₂, less this stack's.", "check_against_measurements": "This method missed its check: for six elements, differences between mean shifts were 0.32 V off, where 0.25 was allowed and predicting no change gives 0.44. That supports a large change's direction, and not its size. The other quantities are unchecked. No measured shift was compared for Ge. No measured shift was compared for Nb.", "limits": "There is no silicon channel, gate metal or fixed charge, and the layer was put at the interface by hand. The potentials have no explicit long-range electrostatics. PET-MAD's energies favour large dipoles more than r²SCAN's do, so it probably exaggerates differences between layers. The slab's free faces can set its gap. The melt's height is fixed by an assumed volume for each oxide, which the added thickness mostly repeats.", "note": "This is one small glass. Its step scatters from glass to glass by 0.6 to 1.2 V, depending on the layer, so only the mean of many is a prediction. A state's shares are as the DFT code divides it among the atoms, and another division would give other shares.", "zero_of_the_shifts": "The blank only adds HfO₂ to HfO₂, which should shift nothing, yet its vacuum step lies 0.26 ± 0.05 V from that of the stack with no layer, for an unknown cause. So the zero of these shifts is unsure by about that much, and those from the blank were mostly more negative than the measured ones. This layer's mean shift is negative from the blank and positive from the stack with no layer, so the calculation doesn't show which way it moves a threshold.", "threshold_shift_of_all_cells_V": {"mean": -0.16, "standard_error": 0.061, "cells": 126, "mean_from_the_stack_with_no_layer": 0.1}, "r2SCAN": {"vacuum_step_hafnia_less_silica_eV": -1.509, "slab_gap_eV": 3.628, "highest_filled_state_shares": {"Si": 0.01, "O": 0.95, "Hf": 0.02, "Nb": 0.02, "Ge": 0.01}, "lowest_empty_state_shares": {"Si": 0.02, "O": 0.29, "Hf": 0.01, "Nb": 0.68, "Ge": 0.0}, "threshold_shift_V": -0.286, "largest_force_left_eV_per_angstrom": 0.04, "dopants": {"Ge": {"effective_coordination_number": 4.35, "oxygen_bond_angstrom": 1.793, "share_of_its_oxygens_on_Si": 0.29, "share_of_its_oxygens_on_Hf": 0.57}, "Nb": {"effective_coordination_number": 4.69, "oxygen_bond_angstrom": 1.917, "share_of_its_oxygens_on_Si": 0.39, "share_of_its_oxygens_on_Hf": 0.5}}, "Si_O_Si_bridges": 41, "oxygens_on_one_Si": 14, "O_O_bonds": 0}, "structure_from_the_learned_potentials": {"cell_angstrom": [10.5, 10.5, 29.0], "elements": "Si O O Si O O Si O O O O O O O O O O O Si Si O Si O O O O Si Si O O Si O O Si Si O Si O Si Si O O O O Si Si O O O O O O O Si Si O O O Si Si Si O O Si O O O Si O O O Si O O O O Hf O O O O Hf O O O O Hf O O O O O O Hf O Hf O O Hf O O O O Hf Hf Hf Hf Hf O Hf Hf Hf Hf O Hf Hf Hf O Hf O O O O Hf O Hf O O O O O O O O O O Hf O O Hf O Hf O O O O Nb Nb O Nb O O Ge Nb O O O O O O Nb O O O O O O O O Nb Ge", "tags": "001001101000110110010000100110111011001001111000011011011100100101110101111211211112112222121222212212221121211121221122111221112212122211222112111111111111111111111111111", "positions_angstrom": [[9.808, 4.388, 5.879], [6.827, 3.411, 7.673], [9.411, 9.521, 11.346], [0.954, 9.727, 6.327], [6.502, 7.398, 5.331], [4.917, 6.938, 9.75], [2.88, 4.408, 8.864], [2.878, 5.903, 8.235], [8.507, 7.626, 9.652], [0.759, 0.532, 5.341], [5.803, 4.938, 5.883], [9.678, 7.114, 7.335], [6.362, 4.857, 9.88], [1.75, 10.061, 10.577], [9.866, 4.404, 7.494], [2.99, 8.353, 9.009], [9.842, 7.241, 14.602], [4.779, 7.23, 7.168], [6.358, 0.833, 6.315], [8.238, 0.033, 10.861], [8.28, 4.0, 5.485], [10.03, 7.358, 5.771], [0.396, 3.266, 5.386], [7.738, 0.859, 7.213], [5.992, 2.377, 10.126], [0.888, 8.255, 5.645], [6.811, 3.658, 6.077], [9.645, 7.999, 10.768], [2.424, 7.7, 11.6], [4.859, 0.7, 7.031], [0.132, 3.479, 8.636], [8.639, 5.131, 13.741], [7.777, 1.347, 11.704], [3.263, 0.778, 7.465], [5.854, 3.568, 9.018], [2.596, 4.252, 10.435], [3.914, 7.117, 8.511], [10.159, 9.804, 7.349], [6.458, 8.532, 12.106], [6.037, 6.415, 6.526], [4.265, 3.652, 8.492], [9.535, 7.041, 12.014], [0.828, 2.041, 9.772], [1.608, 3.789, 8.104], [5.739, 6.038, 10.799], [0.844, 1.93, 6.192], [7.196, 6.24, 7.685], [6.655, 10.052, 5.334], [10.175, 5.834, 5.205], [7.198, 3.02, 17.215], [10.098, 4.043, 10.052], [2.39, 1.992, 6.754], [0.514, 7.902, 9.911], [2.099, 1.092, 10.253], [7.415, 8.677, 5.728], [2.086, 3.406, 16.585], [5.36, 7.77, 17.81], [3.207, 1.023, 9.062], [9.21, 0.554, 7.86], [8.287, 7.394, 8.103], [4.446, 10.173, 16.363], [6.299, 2.237, 5.47], [8.869, 8.301, 5.084], [1.963, 8.5, 10.251], [10.222, 1.77, 7.391], [4.74, 5.404, 11.895], [6.906, 9.58, 10.946], [6.299, 2.091, 11.728], [7.6, 8.695, 7.37], [8.835, 0.525, 9.412], [2.43, 9.941, 6.995], [6.765, 8.701, 15.13], [9.357, 2.943, 18.995], [5.105, 8.856, 15.459], [6.194, 5.315, 20.266], [6.346, 8.959, 23.905], [0.916, 3.173, 14.974], [2.923, 6.143, 16.522], [2.848, 8.962, 23.907], [0.321, 8.401, 16.969], [8.16, 0.292, 18.208], [9.818, 9.58, 18.277], [4.894, 8.57, 12.352], [4.593, 6.556, 21.903], [3.009, 9.898, 13.371], [3.682, 3.375, 13.724], [4.591, 2.559, 23.479], [9.844, 6.52, 23.864], [1.095, 9.281, 22.094], [2.845, 3.707, 23.916], [7.711, 5.186, 18.355], [6.342, 1.266, 23.85], [6.454, 2.535, 19.933], [2.845, 10.396, 22.374], [1.087, 1.311, 21.894], [6.347, 10.397, 22.377], [4.591, 1.306, 21.893], [3.001, 7.842, 19.43], [9.846, 10.401, 22.38], [9.846, 8.964, 23.912], [9.837, 5.798, 20.254], [4.596, 9.279, 22.088], [8.095, 1.31, 21.898], [4.596, 7.813, 23.484], [2.776, 4.565, 17.928], [6.057, 3.97, 18.623], [1.092, 2.559, 23.484], [0.941, 6.786, 16.037], [6.34, 3.707, 23.907], [1.174, 6.614, 19.814], [7.983, 6.528, 19.818], [6.69, 9.234, 18.441], [8.098, 7.813, 23.484], [9.33, 5.542, 16.517], [6.343, 5.147, 22.383], [2.844, 5.148, 22.389], [4.706, 6.817, 19.681], [4.392, 0.835, 15.271], [1.096, 7.815, 23.489], [9.843, 1.268, 23.854], [6.953, 7.037, 15.375], [4.164, 2.941, 18.719], [0.797, 5.176, 14.61], [9.845, 5.15, 22.39], [8.098, 6.559, 21.902], [4.797, 1.292, 19.702], [9.632, 0.031, 20.255], [6.391, 0.034, 20.148], [8.096, 4.033, 22.097], [8.099, 9.282, 22.091], [2.833, 5.346, 20.094], [2.845, 6.52, 23.86], [0.693, 8.558, 19.472], [2.841, 1.265, 23.845], [1.094, 4.034, 22.102], [6.348, 6.517, 23.854], [4.844, 6.536, 16.153], [3.139, 0.087, 20.021], [4.59, 4.03, 22.092], [8.093, 2.561, 23.484], [9.842, 3.71, 23.916], [8.281, 1.427, 19.822], [1.043, 5.658, 18.056], [1.091, 6.562, 21.906], [6.347, 3.426, 12.706], [8.453, 8.107, 18.684], [5.04, 4.531, 13.59], [3.271, 7.991, 13.239], [4.71, 5.406, 18.062], [0.998, 3.575, 11.391], [7.438, 9.376, 16.382], [4.339, 6.548, 14.139], [10.217, 5.937, 13.214], [8.874, 3.751, 17.388], [2.434, 1.838, 11.664], [0.959, 0.303, 18.198], [5.101, 1.227, 12.407], [5.175, 0.155, 17.797], [3.082, 9.521, 16.966], [1.987, 7.718, 14.564], [2.231, 9.585, 18.678], [5.559, 4.778, 15.448], [6.355, 7.892, 20.072], [7.136, 8.933, 13.578], [9.793, 2.829, 16.056], [6.773, 6.998, 11.622], [0.909, 5.332, 12.057], [1.893, 1.543, 14.434], [0.288, 2.99, 12.966], [3.459, 1.172, 13.54], [8.493, 6.194, 15.121]]}, "structure_after_r2SCAN": {"cell_angstrom": [10.5, 10.5, 29.0], "elements": "Si O O Si O O Si O O O O O O O O O O O Si Si O Si O O O O Si Si O O Si O O Si Si O Si O Si Si O O O O Si Si O O O O O O O Si Si O O O Si Si Si O O Si O O O Si O O O Si O O O O Hf O O O O Hf O O O O Hf O O O O O O Hf O Hf O O Hf O O O O Hf Hf Hf Hf Hf O Hf Hf Hf Hf O Hf Hf Hf O Hf O O O O Hf O Hf O O O O O O O O O O Hf O O Hf O Hf O O O O Nb Nb O Nb O O Ge Nb O O O O O O Nb O O O O O O O O Nb Ge", "tags": "001001101000110110010000100110111011001001111000011011011100100101110101111211211112112222121222212212221121211121221122111221112212122211222112111111111111111111111111111", "positions_angstrom": [[9.808, 4.388, 5.879], [6.827, 3.411, 7.673], [9.395, 9.505, 11.339], [0.954, 9.727, 6.327], [6.502, 7.398, 5.331], [4.928, 6.941, 9.736], [2.881, 4.406, 8.85], [2.878, 5.903, 8.235], [8.483, 7.627, 9.649], [0.759, 0.532, 5.341], [5.803, 4.938, 5.883], [9.678, 7.114, 7.335], [6.381, 4.843, 9.853], [1.704, 10.055, 10.521], [9.866, 4.404, 7.494], [2.993, 8.364, 8.97], [9.849, 7.211, 14.506], [4.779, 7.23, 7.168], [6.358, 0.833, 6.315], [8.226, 0.012, 10.837], [8.28, 4.0, 5.485], [10.03, 7.358, 5.771], [0.396, 3.266, 5.386], [7.738, 0.859, 7.213], [5.998, 2.354, 10.092], [0.888, 8.255, 5.645], [6.811, 3.658, 6.077], [9.646, 8.0, 10.726], [2.39, 7.673, 11.5], [4.859, 0.7, 7.031], [0.132, 3.468, 8.616], [8.662, 5.095, 13.612], [7.76, 1.31, 11.697], [3.263, 0.778, 7.465], [5.853, 3.559, 9.006], [2.619, 4.226, 10.418], [3.914, 7.117, 8.511], [10.159, 9.804, 7.349], [6.448, 8.51, 12.015], [6.037, 6.415, 6.526], [4.265, 3.652, 8.492], [9.588, 7.013, 11.943], [0.826, 2.03, 9.724], [1.608, 3.793, 8.088], [5.748, 6.017, 10.762], [0.844, 1.93, 6.192], [7.196, 6.24, 7.685], [6.655, 10.052, 5.334], [10.175, 5.834, 5.205], [7.188, 2.972, 17.02], [10.092, 4.02, 10.035], [2.39, 1.992, 6.754], [0.483, 7.927, 9.816], [2.083, 1.076, 10.209], [7.415, 8.677, 5.728], [2.084, 3.334, 16.493], [5.364, 7.744, 17.663], [3.221, 1.016, 9.057], [9.21, 0.554, 7.86], [8.287, 7.394, 8.103], [4.454, 10.132, 16.209], [6.299, 2.237, 5.47], [8.869, 8.301, 5.084], [1.932, 8.504, 10.174], [10.222, 1.77, 7.391], [4.729, 5.368, 11.825], [6.896, 9.557, 10.854], [6.287, 2.058, 11.688], [7.6, 8.695, 7.37], [8.849, 0.53, 9.413], [2.43, 9.941, 6.995], [6.791, 8.659, 15.0], [9.363, 2.917, 18.832], [5.138, 8.831, 15.32], [6.191, 5.271, 20.081], [6.35, 8.922, 23.715], [0.928, 3.116, 14.88], [2.923, 6.074, 16.382], [2.852, 8.925, 23.717], [0.379, 8.37, 16.851], [8.155, 0.27, 18.039], [9.821, 9.56, 18.109], [4.884, 8.533, 12.259], [4.597, 6.52, 21.713], [2.983, 9.859, 13.228], [3.602, 3.351, 13.633], [4.595, 2.522, 23.289], [9.848, 6.484, 23.674], [1.099, 9.244, 21.904], [2.849, 3.67, 23.727], [7.702, 5.142, 18.178], [6.346, 1.229, 23.66], [6.456, 2.498, 19.73], [2.849, 10.359, 22.184], [1.091, 1.274, 21.704], [6.351, 10.36, 22.187], [4.595, 1.269, 21.704], [3.002, 7.794, 19.24], [9.85, 10.364, 22.19], [9.85, 8.927, 23.722], [9.841, 5.761, 20.071], [4.6, 9.242, 21.898], [8.099, 1.273, 21.708], [4.6, 7.776, 23.294], [2.778, 4.52, 17.8], [6.049, 3.93, 18.425], [1.096, 2.522, 23.294], [0.948, 6.73, 15.936], [6.344, 3.67, 23.717], [1.174, 6.602, 19.64], [7.995, 6.48, 19.63], [6.703, 9.192, 18.296], [8.102, 7.776, 23.294], [9.327, 5.501, 16.384], [6.347, 5.11, 22.193], [2.847, 5.111, 22.2], [4.715, 6.785, 19.519], [4.397, 0.809, 15.137], [1.099, 7.778, 23.299], [9.847, 1.231, 23.665], [6.95, 6.992, 15.213], [4.162, 2.905, 18.557], [0.803, 5.127, 14.537], [9.849, 5.114, 22.2], [8.102, 6.522, 21.712], [4.796, 1.255, 19.523], [9.639, 0.006, 20.067], [6.39, 0.0, 19.978], [8.1, 3.996, 21.907], [8.103, 9.245, 21.902], [2.822, 5.312, 19.932], [2.849, 6.483, 23.67], [0.7, 8.548, 19.323], [2.845, 1.228, 23.655], [1.098, 3.997, 21.912], [6.352, 6.48, 23.665], [4.828, 6.514, 16.02], [3.143, 0.042, 19.828], [4.594, 3.993, 21.902], [8.097, 2.524, 23.294], [9.846, 3.673, 23.726], [8.282, 1.404, 19.64], [1.041, 5.631, 17.9], [1.095, 6.525, 21.716], [6.317, 3.388, 12.666], [8.473, 8.076, 18.535], [4.993, 4.485, 13.514], [3.248, 7.962, 13.125], [4.708, 5.38, 17.913], [1.008, 3.552, 11.333], [7.489, 9.295, 16.252], [4.32, 6.504, 14.031], [10.252, 5.897, 13.13], [8.861, 3.697, 17.214], [2.425, 1.81, 11.617], [0.973, 0.276, 18.008], [5.085, 1.189, 12.339], [5.186, 0.108, 17.634], [3.09, 9.461, 16.773], [1.988, 7.672, 14.448], [2.226, 9.544, 18.486], [5.537, 4.74, 15.358], [6.369, 7.854, 19.915], [7.156, 8.929, 13.458], [9.786, 2.76, 15.907], [6.785, 6.965, 11.59], [0.971, 5.312, 12.004], [1.865, 1.453, 14.37], [0.28, 2.953, 12.888], [3.42, 1.138, 13.439], [8.496, 6.157, 14.987]]}, "run_times": ["melt and quench of 2 cells with the learned potential PET-MAD, 64 runs (171 atoms): 3,231 to 6,951 s each on 4 vCPUs (AMD EPYC).", "r²SCAN relaxation, 127 runs (171 atoms): 97 to 907 s each on 16 vCPUs (AMD EPYC, Intel Xeon).", "HSE06 single point, 4 runs (171 atoms): 388 to 1,281 s each on 16 vCPUs (AMD EPYC, Intel Xeon)."]}